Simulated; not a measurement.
{"formula": "Ni2InSe2S", "space_group": "Cc", "property": "relaxed structure and formation energy", "method": {"name": "r²SCAN", "program": "dft", "known_error": "On magnetic metals in our tests, it missed measured formation enthalpies by 0.08 eV per atom and volumes by 2% on average. Its competing phases and elements may have used any of our builds. Put on one zero, their energies agreed within 0.13 meV per atom in nine of ten, but about one magnetic run in fifty ended in another state."}, "notes": ["A learned potential took the relaxation's first steps, and DFT finished it. No distortion of lower symmetry was looked for, except any that an order of spins or orbitals brings, so the crystal may be unstable against one.", "The hull is built from a list of measured and predicted phases of these elements, in the same method. Most of those were relaxed by a learned potential and then loosely by DFT, which in a few left the potential's cell as it was.", "In our tests the cohesive energies of 22 transition metals missed by 0.4 eV per atom on average, and a compound carries its elements' errors in proportion.", "A label such as Ni1 counts that element's sites, in the structure's order.", "Our list of phases has no other structure of this formula, so none was compared.", "r²SCAN can give a metal moments that are too large, or that the real one lacks, and can choose the wrong order."], "caution": "Some of these results are doubtful; see the notes after them.", "values": {"formation_energy_eV_per_atom": -0.445, "energy_above_hull_meV_per_atom": 81, "cohesive_energy_eV_per_atom": 3.73, "band_gap_eV": 0.0, "states_at_fermi_level_per_eV_per_atom": 0.14, "unenhanced_sommerfeld_coefficient_mJ_per_K2_per_mol_of_atoms": 0.33, "density_g_per_cm3": 5.5, "volume_Å3_per_atom": 21.24, "magnetic_order": "antiferromagnetic", "kind_of_order_is_decided_in_this_method": true, "net_moment_μB_per_formula_unit": 0.0, "dimensions_of_bonding": 3, "is_polar": true, "nearest_neighbours_Å": {"Ni–S": 2.21, "Ni–Se": 2.39, "In–S": 2.51}, "neighbours": {"Ni1": "1 S at 2.21 Å and 3 Se (2 at 2.39 and 1 at 2.43 Å) [NiSSe₃ tetrahedron, angles 100 to 126°]", "Ni2": "2 S at 2.21 and 2.22 Å and 2 Se at 2.41 and 2.44 Å [NiS₂Se₂, with angles of 100 to 133°]", "In": "1 S at 2.51 Å and 3 Se (1 at 2.59 and 2 at 2.63 Å) [InSSe₃ tetrahedron, angles 104 to 115°]", "Se1": "2 Ni at 2.41 and 2.43 Å and 2 In at 2.63 Å", "Se2": "3 Ni (2 at 2.39 and 1 at 2.44 Å) and 1 In at 2.59 Å", "S": "3 Ni (2 at 2.21 and 1 at 2.22 Å) and 1 In at 2.51 Å"}, "shortest_distances_of_other_pairs_Å": {"Ni–Ni": 3.46, "Ni–In": 3.57}, "lowest_mixture_of_other_formulas": [{"formula": "In2Se3", "space_group": "P6_1", "share_of_atoms": 0.417, "formation_energy_eV_per_atom": -0.692, "structure_is_from": "the Materials Project"}, {"formula": "Ni3S2", "space_group": "R32", "share_of_atoms": 0.417, "formation_energy_eV_per_atom": -0.432, "structure_is_from": "the Materials Project"}, {"formula": "NiSe", "space_group": "P6_3/mmc", "share_of_atoms": 0.167, "formation_energy_eV_per_atom": -0.348, "structure_is_from": "the Materials Project"}], "energy_above_that_mixture_meV_per_atom": 81}, "structure": {"cell": {"a": 6.732, "b": 11.599, "c": 6.806, "beta": 106.45}, "sites": [["Ni", "4a", 0, 0.1016, 0], ["Ni", "4a", 0.0559, 0.2457, 0.49], ["In", "4a", 0.0318, 0.4092, 0.0096], ["Se", "4a", 0.3759, 0.1017, 0.1089], ["Se", "4a", 0.432, 0.421, 0.1385], ["S", "4a", 0.3874, 0.2575, 0.6588]], "relaxed_in": "r²SCAN", "before_relaxation": {"source": "a calculated one from the Open Quantum Materials Database", "space_group": "Cc", "cell": {"a": 6.757, "b": 11.743, "c": 6.66, "beta": 108.15}, "sites": [["Ni", "4a", 0, 0.0914, 0], ["Ni", "4a", 0.0379, 0.2471, 0.4789], ["In", "4a", 0.0227, 0.4036, 0.0149], ["Se", "4a", 0.3657, 0.1033, 0.0921], ["Se", "4a", 0.4368, 0.4158, 0.1345], ["S", "4a", 0.3708, 0.2723, 0.6399]]}}, "notes_on_the_results": {"notes": ["The states at the Fermi level are averaged over about 0.1 eV. Its bands overlap so little that this average may be what gives it most of them, so they and the Sommerfeld coefficient are only rough.", "Through its 3 Se and 1 S, Ni1 shares corners with 7 Ni (Ni–S/Se–Ni 103 to 120°) and 5 In. Through its 2 Se and 2 S, Ni2 shares corners with 7 Ni (Ni–S/Se–Ni 103 to 133°) and 5 In. Through its 3 Se and 1 S, In shares corners with 10 Ni and 2 In (In–Se–In 99°).", "The formation energy is relative to ferromagnetic fcc Ni, tetragonal In, trigonal Se and orthorhombic S₈.", "In its magnetic order, a distortion strains the crystal by up to 0.2% and shifts atoms by up to 0.03 Å, which is averaged out in the structure that is given.", "Any gap is under 0.05 eV, as the valence and conduction bands touch or nearly do.", "Its bands, in r²SCAN, touch or overlap only slightly, and that functional can close a real gap."]}, "run_times": {"relaxation_and_ground_state": ["The learned potential PET-OMat, first guess at the structure, which DFT may not use (12 atoms): 12 s on 4 vCPUs (AMD EPYC).", "r²SCAN single point, 2 runs (12 atoms): 25 s (135 k-points, light settings) and 32 s (36 k-points, spin-polarised) on 4 vCPUs (AMD EPYC).", "r²SCAN single point, 17 runs (spin-polarised): from 16 s (12 atoms, 135 k-points, light settings) to 3.3 min (24 atoms, 192 k-points) on 16 vCPUs (AMD EPYC), summing to 12 min.", "r²SCAN relaxation, 2 runs (spin-polarised): 1.7 min (12 atoms, 180 k-points, 10 steps) and 3.0 min (24 atoms, 90 k-points, 5 steps) on 16 vCPUs (AMD EPYC).", "r²SCAN single point with band energies, 2 runs (24 atoms, 192 k-points, spin-polarised): 3.0 min (bands at 22 k-points) and 5.3 min (bands at 244 k-points) on 16 vCPUs (AMD EPYC).", "Together these used 6.8 vCPU-hours."]}}